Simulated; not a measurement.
{"material": "A free film of polar orthorhombic (Pca2₁) Hf0.5Zr0.5O2 with (111) faces, 6 layers of cations thick, in a 1×2 cell, at its crystal's own lattice, with 2 × (OH⁻ added on the polarisation's positive face and H⁺ added on its negative one) in the cell, doped with 1 × (1 Si for Hf) in the cell", "series": ["A free film of a compound in the phase polar orthorhombic (Pca2₁) with (111) faces, 6 layers of cations thick, in a 1×2 cell, at its crystal's own lattice, with 2 × (OH⁻ added on the polarisation's positive face and H⁺ added on its negative one) in the cell, doped with 1 × (1 Si for the host's cation) in the cell. What changes is the compound.", "A free film of Hf0.5Zr0.5O2, 6 layers of cations thick, with 8 in each, at its crystal's own lattice, doped with 1 × (1 Si for Hf) in the cell. What changes is the phase and its face.", "A free film of polar orthorhombic (Pca2₁) Hf0.5Zr0.5O2 with (111) faces, 6 layers of cations thick, in a 1×2 cell, at its crystal's own lattice, with 2 × (OH⁻ added on the polarisation's positive face and H⁺ added on its negative one) in the cell, doped with 1 × (a dopant's neutral group) in the cell. What changes is the dopant."], "method": "Plane-wave PAW DFT in VASP 6.6.1, with static nuclei and a 600 eV cutoff, on a neutral periodic film of Zr24Hf23SiO98H4 with 14 Å of vacuum and a dipole correction. It was cut from the crystal's r²SCAN+rVV10 structure (indexed on a cell of 5.248, 5.039 and 5.061 Å at 90.0°, 90.2° and 90.0°), with a face of 7.142 × 14.551 Å at 60.9°. Hf and Zr fill alternate planes, which cross the film. Energies are on a 1×1 k-mesh that is shifted off Γ. Levels are on a 2×1 one with Γ, which can miss a band's edge, and so are HSE06's energies, as differences from r²SCAN+rVV10's. One-shot HSE06 is HSE06's energy and levels on r²SCAN+rVV10's orbitals, without self-consistency. There is no vibrational energy, substrate or electrode. The cell has 48 cation sites, 8 in each layer, so the dopants aren't dilute. At each depth the learned potential PET-MAD, with an electrostatic term of ours, searched their sites and surroundings, from the undoped film's r²SCAN+rVV10 structure. The dopants stay in the named layers of cations, or for an anion beside them, and anything that only balances their charge may lie about a layer further. The middle is only 2 layers under a face's, so it isn't the bulk. It is both central layers, which dopants may share, so the sign of the vacuum's step there can depend on which the search took. The faces' water and hydroxyls start as in the undoped film. Their protons may move, and their O may be replaced or taken, but they weren't otherwise searched again. A vacancy is the undoped film's site that ends empty, so one at an adsorbed water's or hydroxyl's place means that this has filled the vacancy in the lattice. A dopant may also take a Zr's place, and that Zr then takes a nearby Hf's in its layer. r²SCAN+rVV10 relaxed the lowest few, with every atom free and steps from PET-MAD, and the other functionals' values are single points on the lowest that keeps the phase, or failing that the lowest. For the solution energy the undoped film takes up 1 cation of α-cristobalite and gives off 1 cation of monoclinic HfO2. By our own mark, a doped film keeps its phase if the bonds of the half of its cations that lie furthest from the dopants are, as vectors, within 0.16 Å of the undoped film's on average.", "known_errors": ["r²SCAN+rVV10's segregation energies, against 4 estimated from annealed surfaces (Y in ZrO2 and Al2O3, Ca in MgO and Mg in Al2O3): 143% off on average (our mark is 50%), and 3 are too large in size; 4 of 4 have the right sign. This missed our marks. Their trends across dopants, and the solution energies, are unchecked.", "The crystals' ionisation energies in HSE06, one-shot or self-consistent, against 9 from photoemission on oxides and GaN: 7% off on average (our mark is 10%), and 3 are too large in size; the changes between them are 71% off (mark 50%), and 24 of 27 go the right way. This missed our marks.", "A search with twice the effort, from another seed, found a lower form, by over 0.05 eV a cell, in 3 of 35 of the dopants' depths that keep their phase. The largest gain was 1.05 eV a cell, or 70% of their mean solution energy.", "With hydrogen on the faces, the levels depend on which of several nearly tied arrangements is lowest. In 33 of our first 94 watered films with several forms, those within 0.1 eV of each other differed by over 0.5 eV in the vacuum's step, and by up to 1.9 eV, or 30% of an ionisation energy.", "In PBEsol, Quantum ESPRESSO's energies for each area differ from VASP's by 1.1% on average, in 82 of our bare films.", "On average over the 306 of our bare Hf0.5Zr0.5O2 films that had both, one-shot HSE06 differs from self-consistent HSE06 by 0.2% in the energy for each area, +0.05 eV (+0.6%) in the ionisation energy and +0.13 eV (+2.4%) in the gap.", "A dopant's own empty level may be further off. One-shot gaps are wider than self-consistent ones by 10% in TiO2, 32% in CeO2, and within 5% of them in our other compounds that had both.", "A doped film often has several nearly tied forms, and which is lowest can change the vacuum's step by 1 eV, or as much as its whole size."], "doubts": ["Some of these results are doubtful; see the notes after them."], "thickness_at_the_crystal's_density_nm": 1.77, "the_polarisation's_positive_face": "bottom", "segregation_energy_eV_per_Si": {"about": "The film's energy with the dopants there, over that with them in its middle.", "in the top layer": {"r²SCAN+rVV10": -1.662, "r²SCAN": -1.702, "PBEsol": -1.353, "LDA": -1.265, "one-shot HSE06": -1.664, "methods_agree_on_the_sign": "yes"}, "in the bottom layer": {"r²SCAN+rVV10": -1.815, "r²SCAN": -1.733, "PBEsol": -1.721, "LDA": -1.985, "one-shot HSE06": -1.827, "methods_agree_on_the_sign": "yes"}}, "about_the_edges": "Against the vacuum beside each face. The film's own edges are its last filled and first empty levels, wherever in the film they lie.", "the_undoped_film's_own_edges_eV": {"r²SCAN+rVV10": {"top": {"ionisation_energy": 5.94, "electron_affinity": 1.88}, "bottom": {"ionisation_energy": 6.58, "electron_affinity": 2.53}, "gap": 4.06}, "one-shot HSE06": {"top": {"ionisation_energy": 6.71, "electron_affinity": 1.41}, "bottom": {"ionisation_energy": 7.35, "electron_affinity": 2.05}, "gap": 5.3}}, "about_the_sites": "Coordinations are Hoppe's effective ones, with their weighted bond lengths, and charges are Bader's.", "with_the_dopants": {"in the top layer": {"search": "PET-MAD relaxed 432 starts, of which 0 left the phase, and r²SCAN+rVV10 relaxed 2. Of PET-MAD's starts, 1 came from the forms that like dopants or hosts take. The others ended +0.25 eV from this one.", "r²SCAN+rVV10_change_in_the_bonds_far_from_them_A": 0.0, "that_change_in_each_layer_from_the_top_A": [0.29, 0.1, 0.02, 0.01, 0.0, 0.0], "solution_energy_eV_per_Si": {"r²SCAN+rVV10": 0.576, "r²SCAN": 0.656, "PBEsol": 0.669, "LDA": 0.656, "one-shot HSE06": 0.835, "methods_agree_on_the_sign": "yes"}, "change_from_the_undoped_film_in_the_top's_vacuum_over_the_bottom's_eV": {"r²SCAN+rVV10": 0.31, "r²SCAN": 0.31, "PBEsol": 0.28, "LDA": 0.29}, "the_film's_own_edges_eV": {"r²SCAN+rVV10": {"top": {"ionisation_energy": 6.25, "electron_affinity": 2.17}, "bottom": {"ionisation_energy": 6.58, "electron_affinity": 2.5}, "gap": 4.08}, "one-shot HSE06": {"top": {"ionisation_energy": 7.02, "electron_affinity": 1.68}, "bottom": {"ionisation_energy": 7.35, "electron_affinity": 2.02}, "gap": 5.33}}, "r²SCAN+rVV10_sites": [{"what": "Si", "depth_under_the_top_layer_A": 0.56, "coordination": 4.0, "bond_A": 1.65, "bader_charge_e": 3.19}]}, "in the middle": {"search": "PET-MAD relaxed 215 starts, of which 0 left the phase, and r²SCAN+rVV10 relaxed 3. Of PET-MAD's starts, 2 came from the forms that like dopants or hosts take. The others ended +0.00 and +0.03 eV from this one.", "r²SCAN+rVV10_change_in_the_bonds_far_from_them_A": 0.02, "that_change_in_each_layer_from_the_top_A": [0.03, 0.07, 0.17, 0.05, 0.02, 0.01], "solution_energy_eV_per_Si": {"r²SCAN+rVV10": 2.238, "r²SCAN": 2.358, "PBEsol": 2.021, "LDA": 1.921, "one-shot HSE06": 2.499, "methods_agree_on_the_sign": "yes"}, "change_from_the_undoped_film_in_the_top's_vacuum_over_the_bottom's_eV": {"r²SCAN+rVV10": 0.0, "r²SCAN": 0.0, "PBEsol": 0.0, "LDA": -0.01}, "the_film's_own_edges_eV": {"r²SCAN+rVV10": {"top": {"ionisation_energy": 5.94, "electron_affinity": 1.94}, "bottom": {"ionisation_energy": 6.58, "electron_affinity": 2.58}, "gap": 4.01}, "one-shot HSE06": {"top": {"ionisation_energy": 6.71, "electron_affinity": 1.47}, "bottom": {"ionisation_energy": 7.35, "electron_affinity": 2.11}, "gap": 5.24}}, "r²SCAN+rVV10_sites": [{"what": "Si", "depth_under_the_top_layer_A": 5.57, "coordination": 4.5, "bond_A": 1.757, "bader_charge_e": 3.18}]}, "in the bottom layer": {"search": "PET-MAD relaxed 490 starts, of which 0 left the phase, and r²SCAN+rVV10 relaxed 7. Of PET-MAD's starts, 4 came from the forms that like dopants or hosts take. The others ended +0.06, +0.23, +0.27, +0.28, +0.31 and +0.32 eV from this one.", "r²SCAN+rVV10_change_in_the_bonds_far_from_them_A": 0.01, "that_change_in_each_layer_from_the_top_A": [0.0, 0.01, 0.03, 0.08, 0.23, 0.66], "solution_energy_eV_per_Si": {"r²SCAN+rVV10": 0.423, "r²SCAN": 0.625, "PBEsol": 0.3, "LDA": -0.064, "one-shot HSE06": 0.672, "methods_agree_on_the_sign": "no"}, "change_from_the_undoped_film_in_the_top's_vacuum_over_the_bottom's_eV": {"r²SCAN+rVV10": 0.49, "r²SCAN": 0.48, "PBEsol": 0.44, "LDA": 0.43}, "the_film's_own_edges_eV": {"r²SCAN+rVV10": {"top": {"ionisation_energy": 6.28, "electron_affinity": 2.46}, "bottom": {"ionisation_energy": 6.44, "electron_affinity": 2.62}, "gap": 3.82}, "one-shot HSE06": {"top": {"ionisation_energy": 7.03, "electron_affinity": 2.0}, "bottom": {"ionisation_energy": 7.19, "electron_affinity": 2.16}, "gap": 5.03}}, "r²SCAN+rVV10_sites": [{"what": "Si", "depth_under_the_top_layer_A": 14.59, "coordination": 4.0, "bond_A": 1.639, "bader_charge_e": 3.19}]}}, "r²SCAN+rVV10_structure_with_the_dopants_in_the_bottom_layer": {"cell_A": [[7.142, 0.0, 0.0], [7.083, 12.71, 0.0], [0.0, 0.0, 32.7]], "fractional_positions": {"H": "0.6295 0.8110 0.7863; 0.6292 0.3112 0.7862; 0.3055 0.2389 0.2299; 0.9494 0.2822 0.2137", "O": "0.5871 0.7878 0.7623; 0.5865 0.2880 0.7622; 0.0792 0.1408 0.7512; 0.0803 0.6402 0.7512; 0.6519 0.0863 0.7446; 0.6525 0.5860 0.7446; 0.1392 0.3221 0.7427; 0.1395 0.8220 0.7427; 0.4813 0.9770 0.7295; 0.4819 0.4768 0.7293; 0.0149 0.9975 0.7058; 0.0152 0.4973 0.7056; 0.4757 0.7459 0.6953; 0.4750 0.2460 0.6952; 0.8495 0.7914 0.6936; 0.8485 0.2917 0.6934; 0.2716 0.1324 0.6700; 0.2734 0.6321 0.6700; 0.7408 0.9820 0.6608; 0.7421 0.4814 0.6605; 0.3309 0.9266 0.6573; 0.3311 0.4266 0.6573; 0.8187 0.1512 0.6533; 0.8198 0.6508 0.6532; 0.1428 0.8248 0.6376; 0.1422 0.3251 0.6375; 0.6752 0.8357 0.6155; 0.6748 0.3359 0.6151; 0.1390 0.5845 0.6059; 0.1371 0.0855 0.6058; 0.5158 0.1315 0.6027; 0.5197 0.6302 0.6026; 0.9225 0.9737 0.5800; 0.9275 0.4735 0.5790; 0.3945 0.8274 0.5716; 0.3926 0.3288 0.5712; 0.9934 0.7666 0.5681; 0.9914 0.2688 0.5676; 0.4773 0.9939 0.5627; 0.4802 0.4926 0.5625; 0.8000 0.1673 0.5484; 0.8034 0.6657 0.5474; 0.3376 0.6756 0.5252; 0.3354 0.1793 0.5252; 0.7973 0.9242 0.5158; 0.7969 0.4243 0.5141; 0.1623 0.9771 0.5138; 0.1724 0.4752 0.5115; 0.5808 0.8135 0.4912; 0.5764 0.3139 0.4895; 0.0450 0.1747 0.4815; 0.0530 0.6713 0.4810; 0.6559 0.1091 0.4784; 0.6567 0.6064 0.4775; 0.1384 0.8352 0.4737; 0.1388 0.3356 0.4715; 0.4558 0.0110 0.4637; 0.4624 0.5084 0.4570; 0.9943 0.0238 0.4352; 0.9991 0.5209 0.4336; 0.4579 0.7644 0.4276; 0.8029 0.8207 0.4232; 0.4546 0.2664 0.4224; 0.8093 0.3213 0.4222; 0.2326 0.1546 0.4013; 0.2464 0.6566 0.3991; 0.6795 0.0263 0.3974; 0.3312 0.9510 0.3933; 0.7035 0.5223 0.3893; 0.3231 0.4513 0.3863; 0.0862 0.8575 0.3849; 0.8022 0.6774 0.3820; 0.7884 0.1799 0.3797; 0.0949 0.3576 0.3760; 0.6496 0.3718 0.3412; 0.6423 0.8582 0.3411; 0.1171 0.1027 0.3366; 0.1298 0.6089 0.3338; 0.4324 0.1705 0.3311; 0.4520 0.6874 0.3280; 0.2204 0.9084 0.3252; 0.8016 0.0019 0.3227; 0.2321 0.3963 0.3109; 0.8545 0.5420 0.3073; 0.0002 0.2767 0.3040; 0.9959 0.7922 0.3031; 0.4456 0.0192 0.2882; 0.6475 0.2388 0.2874; 0.4923 0.5253 0.2866; 0.8180 0.7029 0.2607; 0.4382 0.8275 0.2602; 0.9900 0.0463 0.2597; 0.9024 0.4198 0.2490; 0.1504 0.5072 0.2460; 0.8001 0.9380 0.2455; 0.2822 0.7099 0.2446; 0.3582 0.1695 0.2412; 0.8901 0.2478 0.2304", "Hf": "0.3267 0.6537 0.7279; 0.3260 0.1540 0.7279; 0.3296 0.8901 0.7208; 0.3297 0.3900 0.7207; 0.0080 0.9928 0.6367; 0.0089 0.4920 0.6364; 0.9929 0.7364 0.6351; 0.9917 0.2369 0.6348; 0.6694 0.8324 0.5477; 0.6681 0.3317 0.5464; 0.6562 0.0763 0.5433; 0.6584 0.5750 0.5432; 0.3297 0.6730 0.4578; 0.3311 0.1734 0.4570; 0.3155 0.9208 0.4566; 0.3198 0.4164 0.4520; 0.9872 0.0134 0.3687; 0.9724 0.7612 0.3669; 0.9778 0.2566 0.3663; 0.9982 0.5142 0.3662; 0.7134 0.3612 0.2779; 0.6762 0.8631 0.2778; 0.6496 0.1004 0.2769", "Zr": "0.8193 0.6630 0.7211; 0.8186 0.1633 0.7211; 0.8148 0.9284 0.7198; 0.8155 0.4280 0.7197; 0.4879 0.7607 0.6313; 0.4875 0.2613 0.6310; 0.4737 0.0077 0.6276; 0.4756 0.5067 0.6275; 0.1451 0.6034 0.5411; 0.1431 0.1072 0.5407; 0.1339 0.8482 0.5389; 0.1357 0.3487 0.5373; 0.8088 0.9455 0.4513; 0.8093 0.4459 0.4495; 0.7949 0.6892 0.4487; 0.7883 0.1912 0.4469; 0.4431 0.8003 0.3673; 0.4587 0.0330 0.3576; 0.4587 0.5346 0.3560; 0.4527 0.2928 0.3556; 0.1299 0.1337 0.2747; 0.1110 0.8847 0.2732; 0.1464 0.6330 0.2721; 0.5783 0.6601 0.2721", "Si": "0.0471 0.4545 0.2761"}}, "notes_on_the_results": {"doubts": ["With the host's own atoms put back, the film with the dopants in the bottom layer relaxes in PET-MAD to 0.50 eV over the undoped film, so its values probably include a lasting rearrangement of the host or its protons."]}, "run_times": ["a crystal's r²SCAN+rVV10 relaxation in VASP, with steps from PET-MAD, 2 runs (12 atoms): 281 to 473 s each on 16 vCPUs (AMD EPYC, Intel Xeon).", "a search of the faces with the learned potential PET-MAD, 4 runs (72 to 150 atoms): 229 to 759 s each on 16 vCPUs (AMD EPYC, Intel Xeon).", "a film's r²SCAN+rVV10 relaxation in VASP, with steps from PET-MAD, 15 runs (150 atoms): 1,009 to 3,084 s each on 32 vCPUs (AMD EPYC, Intel Xeon).", "a search of the dopants' sites with the learned potential PET-MAD, 10 runs (150 atoms): 312 to 1,478 s each on 32 vCPUs (AMD EPYC, Intel Xeon).", "a search of the dopants' sites with the learned potential PET-MAD, 5 runs (150 atoms): 29 to 199 s each on 8 vCPUs (AMD EPYC).", "a film's single points in VASP, in r²SCAN+rVV10, r²SCAN, PBEsol and the LDA, with Bader's charges by critic2, 4 runs (150 atoms): 3,385 to 5,171 s each on 32 vCPUs (AMD EPYC).", "a film's one-shot HSE06 single point in VASP, after one in r²SCAN+rVV10, 4 runs (150 atoms): 3,266 to 5,483 s each on 32 vCPUs (AMD EPYC).", "a crystal's single points in VASP, in r²SCAN+rVV10, r²SCAN, PBEsol and the LDA, with Bader's charges by critic2, 2 runs (12 to 24 atoms): 203 to 515 s each on 8 vCPUs (AMD EPYC).", "a crystal's one-shot HSE06 single point in VASP, after one in r²SCAN+rVV10 (24 atoms): 359 s on 16 vCPUs (AMD EPYC).", "a crystal's r²SCAN+rVV10 relaxation in VASP, with steps from PET-MAD (12 atoms): 447 s on 8 vCPUs (AMD EPYC).", "a crystal's one-shot HSE06 single point in VASP, after one in r²SCAN+rVV10, 2 runs (12 atoms): 104 to 135 s each on 8 vCPUs (AMD EPYC).", "a crystal's single points in VASP, in r²SCAN+rVV10, r²SCAN, PBEsol and the LDA, with Bader's charges by critic2 (12 atoms): 176 s on 16 vCPUs (AMD EPYC)."]}